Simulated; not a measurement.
{"material": "amorphous Al₇₇Y₂₃ oxide", "family": "amorphous high-κ oxides", "design": {"base": "Al", "second": "Y", "second_percent": 23, "third": null, "third_percent": 0, "fourth": null, "fourth_percent": 0, "nitrogen": 0}, "nominal_atomic_percent": {"Al": 30.8, "O": 60.0, "Y": 9.2}, "method": "One cell of this glass, which learned potentials quenched from the melt and DFT then relaxed. One cell's values scatter about the glass's. Springs kept the hot anions from pairing. So fast a quench leaves more disorder than a real glass has, and the composition may really crystallise or unmix. VASP then calculated the cells in r²SCAN+rVV10 at one k-point, without spin. A cell counts as relaxed if no force is over 0.15 eV/Å. A learned potential proposes how the ions follow a strain or a field, and directions in which it slides are pinned. That can leave one cell's modulus a fifth too high. The moduli are Voigt's averages, an upper bound. Neighbours are counted within 1.32 times the cation's usual distance to its three nearest anions, and their means are over the cations. The mean bond length averages each kind of bond's median. The formation energy is from the elements' crystals and molecules, whose runs had their own cutoff and k-meshes, with no correction. The electrons' responses are plain r²SCAN's. The spectrum is of independent electrons on a finer mesh, with the empty bands raised by HSE06's shift. Tauc's line is fitted where α is 30,000 to 200,000 per cm, and no gap is given where it ends well below the cells' lowest transitions. The index is at 633 nm, from ε∞ in a finite field, with that spectrum's dispersion.", "check_against_measurements": {"summary": "Against measurements on dense films and bulk glasses of oxides and oxynitrides, this method's mean error, and its root-mean-square error in a change, were: density 1% low and 5% (45 cases); Young's modulus 18% low and 21% (29 cases); index 1% high and 3% (34 cases); dielectric constant κ 3% low and 37% (76 cases); Tauc gap 13% low and 23% (31 cases, and 1 with no value). Over amorphous materials of all sorts, they were 1% high and 2% for 50 bond lengths, and 1% high and 13% for 53 coordination numbers. No formation energy or thermal conductivity was compared.", "properties": {"density": {"bar": "met", "least_change_taken_as_resolved": "12%"}, "Young's modulus": {"bar": "missed, with an error in a change of 21% (23% among films), against a bar of 11% and 64% for predicting no change", "least_change_taken_as_resolved": "26%"}, "refractive index": {"bar": "missed, with an error in a change of 4.1% among films, against a bar of 3.5% and 19% for predicting no change", "least_change_taken_as_resolved": "7%"}, "dielectric constant κ": {"bar": "missed, with an error in a change of 37% (45% among films), against a bar of 15% and 90% for predicting no change", "least_change_taken_as_resolved": "57%"}, "Tauc gap": {"bar": "missed, with an error in a change of 23%, against a bar of 9% and 39% for predicting no change", "least_change_taken_as_resolved": "26%"}, "mean bond length": {"bar": "missed, with an error in a change of 2.7% among films, against a bar of 2% and 22% for predicting no change", "least_change_taken_as_resolved": "4%"}, "mean coordination number": {"bar": "missed, with an error in a change of 13% (15% among films), against a bar of 10% and 69% for predicting no change", "least_change_taken_as_resolved": "17%"}}}, "atoms_in_the_cell": {"Al": 30, "O": 60, "Y": 10}, "density_g_per_cm3": 3.831, "youngs_modulus_gpa": 137.568, "mean_coordination": 5.075, "mean_bond_length_angstrom": 1.976, "formation_energy_ev_per_atom": -3.403, "static_dielectric_constant": 11.264, "refractive_index": 1.773, "tauc_gap_ev": 5.903, "bulk_modulus_gpa": 95.066, "shear_modulus_gpa": 54.642, "electronic_dielectric_constant": 3.085, "hse06_gap_between_levels_at_gamma_ev": 5.615, "failures": [], "structure_from_the_learned_potential": {"cubic_cell_side_angstrom": 10.493, "positions_angstrom": {"Al": [[10.236, 4.515, 8.354], [10.438, 9.839, 3.948], [0.949, 6.551, 4.912], [5.058, 1.13, 0.948], [4.036, 2.164, 5.876], [10.055, 10.24, 0.689], [4.292, 9.124, 10.346], [6.954, 6.875, 8.538], [0.398, 7.144, 10.202], [8.232, 7.494, 1.011], [6.925, 9.803, 0.84], [2.451, 6.467, 1.804], [7.93, 3.485, 6.119], [6.44, 6.403, 4.917], [5.221, 2.599, 3.584], [3.093, 8.616, 3.915], [3.63, 3.58, 0.886], [7.19, 4.836, 2.408], [8.884, 1.815, 9.182], [5.413, 4.613, 7.022], [8.825, 0.478, 5.943], [3.425, 6.279, 9.648], [7.562, 8.584, 6.636], [9.071, 5.933, 6.043], [9.934, 6.737, 2.969], [2.435, 4.942, 7.127], [1.645, 9.737, 9.003], [5.367, 6.828, 1.685], [1.511, 0.509, 6.487], [0.136, 8.357, 7.178]], "O": [[3.332, 4.948, 2.01], [0.197, 6.725, 6.577], [1.851, 4.943, 5.448], [3.829, 3.831, 7.176], [3.842, 10.287, 1.147], [5.795, 6.034, 3.342], [9.155, 3.538, 9.3], [4.461, 9.031, 4.896], [0.195, 2.804, 2.878], [9.901, 5.591, 4.475], [8.551, 10.41, 4.149], [8.72, 1.371, 7.526], [7.234, 1.805, 9.734], [6.017, 5.215, 1.09], [10.057, 7.498, 1.228], [6.452, 3.133, 6.985], [3.697, 7.508, 2.563], [2.093, 6.954, 0.189], [8.285, 6.304, 2.425], [8.182, 6.923, 7.247], [0.084, 5.515, 9.741], [4.624, 7.351, 0.033], [4.331, 3.566, 4.727], [1.678, 9.25, 6.844], [1.428, 0.856, 8.246], [2.065, 2.655, 0.535], [6.571, 8.243, 1.655], [2.556, 7.339, 5.028], [6.537, 0.626, 1.965], [9.795, 1.41, 0.131], [7.8, 6.728, 10.025], [5.039, 6.061, 5.972], [0.385, 8.381, 8.936], [0.122, 0.565, 5.388], [8.36, 3.8, 1.402], [1.2, 6.19, 2.95], [9.229, 9.279, 6.723], [6.048, 5.374, 8.462], [7.037, 10.324, 6.264], [10.295, 0.154, 2.362], [1.897, 9.835, 3.614], [3.309, 9.148, 8.929], [2.987, 6.42, 7.936], [8.738, 2.375, 5.053], [4.76, 2.445, 10.273], [4.211, 2.277, 2.166], [6.758, 3.305, 3.251], [10.36, 8.063, 4.124], [1.244, 10.024, 0.229], [7.497, 5.107, 5.433], [5.151, 1.247, 4.687], [1.309, 3.875, 7.943], [5.749, 10.144, 10.081], [6.135, 8.304, 7.812], [8.538, 9.368, 0.439], [7.137, 7.96, 5.025], [9.406, 4.324, 6.805], [3.482, 4.586, 9.9], [4.228, 1.24, 7.404], [2.282, 1.885, 5.672]], "Y": [[6.323, 9.92, 4.183], [6.93, 3.987, 10.035], [3.901, 8.178, 6.869], [2.008, 0.815, 1.938], [0.444, 3.159, 4.986], [3.668, 5.485, 4.169], [8.56, 1.881, 2.852], [10.469, 3.601, 0.753], [2.92, 2.487, 8.811], [6.247, 0.893, 8.019]]}}, "structure_relaxed_by_dft": {"cubic_cell_side_angstrom": 10.484, "positions_angstrom": {"Al": [[10.225, 4.511, 8.344], [10.433, 9.829, 3.951], [0.948, 6.541, 4.904], [5.052, 1.128, 0.945], [4.037, 2.175, 5.876], [10.047, 10.223, 0.689], [4.275, 9.114, 10.356], [6.946, 6.874, 8.535], [0.393, 7.142, 10.193], [8.224, 7.488, 1.008], [6.92, 9.793, 0.837], [2.447, 6.465, 1.798], [7.914, 3.486, 6.099], [6.428, 6.403, 4.907], [5.223, 2.6, 3.581], [3.087, 8.617, 3.908], [3.639, 3.585, 0.874], [7.189, 4.826, 2.41], [8.887, 1.802, 9.179], [5.405, 4.614, 7.015], [8.816, 0.478, 5.939], [3.417, 6.273, 9.629], [7.552, 8.582, 6.628], [9.059, 5.928, 6.036], [9.923, 6.729, 2.967], [2.432, 4.935, 7.117], [1.639, 9.73, 8.995], [5.36, 6.813, 1.681], [1.513, 0.512, 6.482], [0.133, 8.345, 7.17]], "O": [[3.341, 4.954, 1.997], [0.196, 6.711, 6.573], [1.852, 4.938, 5.437], [3.827, 3.823, 7.162], [3.829, 10.283, 1.163], [5.787, 6.032, 3.334], [9.163, 3.523, 9.295], [4.461, 9.021, 4.89], [0.232, 2.766, 2.871], [9.892, 5.581, 4.47], [8.548, 10.398, 4.148], [8.715, 1.353, 7.526], [7.236, 1.795, 9.737], [6.011, 5.195, 1.089], [10.048, 7.495, 1.231], [6.44, 3.134, 6.972], [3.691, 7.509, 2.559], [2.086, 6.94, 0.182], [8.276, 6.299, 2.423], [8.166, 6.919, 7.234], [0.077, 5.515, 9.729], [4.613, 7.338, 0.035], [4.33, 3.571, 4.717], [1.672, 9.244, 6.846], [1.417, 0.859, 8.241], [2.072, 2.653, 0.531], [6.566, 8.229, 1.647], [2.546, 7.342, 5.022], [6.534, 0.622, 1.966], [9.789, 1.406, 0.148], [7.802, 6.714, 10.013], [5.031, 6.06, 5.966], [0.374, 8.377, 8.927], [0.123, 0.566, 5.386], [8.368, 3.793, 1.412], [1.194, 6.182, 2.942], [9.218, 9.266, 6.715], [6.04, 5.372, 8.457], [7.029, 10.319, 6.255], [10.275, 0.136, 2.361], [1.887, 9.838, 3.626], [3.302, 9.141, 8.931], [2.982, 6.419, 7.919], [8.736, 2.369, 5.049], [4.76, 2.442, 10.256], [4.219, 2.287, 2.158], [6.765, 3.302, 3.264], [10.348, 8.053, 4.126], [1.243, 10.008, 0.231], [7.488, 5.107, 5.416], [5.146, 1.252, 4.685], [1.304, 3.873, 7.928], [5.729, 10.139, 10.085], [6.132, 8.308, 7.811], [8.532, 9.352, 0.434], [7.13, 7.958, 5.016], [9.379, 4.321, 6.805], [3.474, 4.58, 9.875], [4.223, 1.228, 7.396], [2.281, 1.892, 5.674]], "Y": [[6.318, 9.917, 4.17], [6.933, 3.982, 10.02], [3.897, 8.184, 6.864], [1.986, 0.841, 1.95], [0.449, 3.149, 4.981], [3.661, 5.489, 4.162], [8.566, 1.869, 2.84], [10.476, 3.602, 0.753], [2.915, 2.483, 8.806], [6.24, 0.882, 8.02]]}}, "run_times": ["melt and quench on the learned potential PET-MAD-S 1.6, 6 runs (100 atoms): 2,880 to 4,367 s each on 4 vCPUs (AMD EPYC, Intel Xeon).", "r²SCAN+rVV10 relaxation in VASP, 6 runs (100 atoms): 228 to 473 s each on 16 vCPUs (AMD EPYC, Intel Xeon).", "r²SCAN response to a field in VASP, 4 runs (100 atoms): 593 to 1,290 s each on 16 vCPUs (AMD EPYC, Intel Xeon).", "r²SCAN+rVV10 force constants in VASP, 4 runs (100 atoms): 442 to 588 s each on 16 vCPUs (AMD EPYC, Intel Xeon).", "r²SCAN+rVV10 elastic constants in VASP, 6 runs (100 atoms): 570 to 870 s each on 16 vCPUs (AMD EPYC, Intel Xeon).", "HSE06 levels in VASP, 4 runs (100 atoms): 105 to 214 s each on 16 vCPUs (AMD EPYC, Intel Xeon).", "r²SCAN optical spectrum in VASP, 4 runs (100 atoms): 358 to 546 s each on 16 vCPUs (AMD EPYC, Intel Xeon)."]}